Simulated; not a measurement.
{"formula": "C9H6N2O3", "space_group": "P2_1/c", "property": "band gap", "method": {"name": "HSE06, without phonons or spin–orbit coupling, but for the values that name the coupling", "program": "dft", "known_error": ""}, "notes": ["Coordinates of k are in the reciprocal axes of the conventional cell."], "structure": {"cell": {"a": 7.829, "b": 8.707, "c": 13.123, "beta": 121.64}, "sites": [["C", "4e", 0.0047, 0.0685, 0.138], ["C", "4e", 0.0688, 0.7005, 0.4317], ["C", "4e", 0.2487, 0.6981, 0.5385], ["C", "4e", 0.2779, 0.0735, 0.0047], ["C", "4e", 0.3421, 0.5842, 0.2857], ["C", "4e", 0.3586, 0.56, 0.577], ["C", "4e", 0.3887, 0.2104, 0.0421], ["C", "4e", 0.4239, 0.7168, 0.3562], ["C", "4e", 0.4495, 0.0503, 0.8175], ["H", "4e", 0.0166, 0.1944, 0.6019], ["H", "4e", 0.1412, 0.0647, 0.2251], ["H", "4e", 0.1924, 0.5909, 0.2069], ["H", "4e", 0.311, 0.6989, 0.091], ["H", "4e", 0.338, 0.6775, 0.8311], ["H", "4e", 0.3873, 0.1532, 0.764], ["O", "4e", 0.0306, 0.1848, 0.829], ["O", "4e", 0.2046, 0.0666, 0.4977], ["O", "4e", 0.3718, 0.1057, 0.4106], ["N", "4e", 0.0961, 0.0651, 0.8963], ["N", "4e", 0.3101, 0.1447, 0.4751]], "relaxed_in": "r²SCAN+rVV10", "starting_structure": "a measured one from the Crystallography Open Database"}, "values": {"band_gap_eV": 3.02, "gap_type": "indirect", "valence_top_at": "Γ", "conduction_bottom_at": "zone-boundary point k = (0.5, 0, 0)", "least_direct_gap_eV": 3.05, "least_direct_gap_at": "Γ", "band_gap_with_spin_orbit_eV": 3.02}, "ground_state": {"method": "r²SCAN+rVV10", "program": "dft", "energy_above_hull_meV_per_atom": 487, "band_gap_eV": 2.05, "magnetic_order": "none"}, "notes_on_the_results": {"notes": ["Spin–orbit coupling doesn't change the gap in r²SCAN on this structure, and so is taken not to change HSE06's."]}, "run_times": {"this_property": ["HSE06 single point with band energies (80 atoms, 12 k-points, bands at 6 k-points): 44 s on 32 vCPUs (Intel Xeon).", "r²SCAN single point, 2 runs (80 atoms): 19 s (60 k-points) and 25 s (12 k-points) on 16 vCPUs (Intel Xeon).", "r²SCAN single point with band energies, 2 runs (80 atoms, 12 k-points): 18 s (bands at 20 k-points) and 39 s (bands at 60 k-points) on 16 vCPUs (Intel Xeon).", "r²SCAN+SOC single point with band energies (80 atoms, 12 k-points, with a search for the band edges over many further k-points): 61 s on 16 vCPUs (Intel Xeon).", "Together these used 67 vCPU-minutes.", "Of these, the runs added for a study of the band edges with spin–orbit coupling (methods run: r²SCAN, r²SCAN+SOC) used 43 vCPU-minutes.", "A calculation may also rest on runs that weren't added for it."]}}